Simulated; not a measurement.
{"formula": "NaIrF5", "space_group": "C2/c", "property": "effective masses", "method": {"name": "r²SCAN without spin–orbit coupling or phonons, as the bare bands' conductivity masses, averaged over each edge's carriers at 300 K", "program": "The DFT code and BoltzTraP2 26.3.1"}, "notes": ["A carrier's mass is the harmonic mean over directions.", "The distance to the next band is the least at one k-point, among the states within 0.1 eV of the edge.", "Spin–orbit coupling on its heavy atoms can change the masses markedly.", "The moments are held in their order, which a real crystal may have lost at 300 K. Another order, even of nearly the same energy, can halve or double a heavy mass.", "Values are capped at 50 mₑ. A heavier mass is only rough, and the interpolation's noise can make it far too light.", "Coordinates of k are in the reciprocal axes of the conventional cell.", "The remaining notes are on the crystal's structure and ground state.", "With spin–orbit coupling a gap in r²SCAN is usually too narrow, so it needn't be nearer the real one than the gap without.", "The magnetic orders were compared without spin–orbit coupling, which is strong on Ir, and can change which is lowest.", "r²SCAN can choose the wrong magnetic order, or give one to a crystal that really has none."], "caution": "Some of these results are doubtful; see the notes after them.", "values": {"electron_mass_mₑ": 25, "electron_masses_by_direction_mₑ": {"along a": 14, "along b": 21, "normal to the ab plane": "over 50"}, "electron_density_of_states_mass_mₑ": 22, "effective_density_of_conduction_states_at_300_K_per_cm3": 2.6e+21, "conduction_bottom_at": "zone-boundary point k = (0.5, 0.5, −0.5)", "distance_to_the_next_conduction_band_of_its_spin_eV": 0.78, "hole_mass_mₑ": 5.8, "hole_masses_by_direction_mₑ": {"along c": 1.9, "normal to the bc plane": "over 50", "along b": "over 50"}, "hole_density_of_states_mass_mₑ": 16, "effective_density_of_valence_states_at_300_K_per_cm3": 1.5e+21, "valence_top_at": "zone-boundary point k = (1, 0, 0)", "distance_to_the_next_valence_band_of_its_spin_eV": 0.42}, "structure": {"cell": {"a": 9.055, "b": 6.647, "c": 7.51, "beta": 114.49}, "sites": [["Na", "4e", 0, 0.4686, 0.25], ["Ir", "4a", 0, 0, 0], ["F", "4e", 0, 0.1041, 0.25], ["F", "8f", 0.0221, 0.2836, 0.9672], ["F", "8f", 0.2301, 0.0304, 0.6249]], "relaxed_in": "r²SCAN", "starting_structure": "a calculated one from the Alexandria database"}, "ground_state": {"method": "r²SCAN", "program": "dft", "energy_above_hull_meV_per_atom": 6, "magnetic_order": "antiferromagnetic", "kind_of_order_is_decided_in_this_method": false}, "notes_on_the_results": {"notes": ["Electrons, whose edge lies at the zone-boundary point k = (0.5, 0.5, −0.5): 14.0 mₑ along a, 20.8 along b and 2100 normal to the ab plane, with a harmonic mean of 25.0. Their density-of-states mass, with all bands and valleys, is 21.9 mₑ. At the edge's own wavevector, the next band of its spin lies 1.87 eV higher. Among the states within 0.1 eV of the edge, that vertical distance falls to about 0.78 eV.", "Holes, whose edge lies at the zone-boundary point k = (1, 0, 0): 1.95 mₑ along c, 220 normal to the bc plane and 350 along b, with a harmonic mean of 5.76. Their density-of-states mass, with all bands and valleys, is 15.6 mₑ. At the edge's own wavevector, the next band of its spin lies 0.60 eV lower. Among the states within 0.1 eV of the edge, that vertical distance falls to about 0.42 eV.", "HSE06 puts the conduction bottom at zone-boundary point k = (0.5, 0.5, 0), so the electrons' masses may differ from these.", "The gap of these bands, 0.76 eV, is well under HSE06's, 2.36, so their edges may be other states than the real ones, or have other shapes.", "The remaining notes are on the crystal's structure and ground state.", "The crystal lies 6 meV per atom above another structure of this formula, one built by analogy with a form of AgCoF₅, in space group C2/c too but with its atoms arranged differently.", "The magnetic order is undecided, since the lowest states are too close to rank with confidence.", "The gap depends on the order: in r²SCAN and on the same k-points, another state, with a net moment of 1.0 μB per formula unit, has a gap that is 0.14 eV narrower.", "Without a U, the gap in r²SCAN of a compound with moments on an open d shell can be several times too narrow."], "on_the_method": {"known_error": "We have no test on magnets or on bands as narrow as its electrons' and holes', whose masses depend strongly on the functional, and whose real carriers often hop as small polarons."}}, "run_times": {"this_property": ["r²SCAN single point with band energies, 5 runs (14 atoms, 192 k-points, spin-polarised): from 14 s (bands at 1 k-point) to 91 s (bands at 320 k-points) on 16 vCPUs, summing to 3.7 min.", "BoltzTraP2, band interpolation and Boltzmann transport (14 atoms, 6 bands, 415 irreducible k-points): 5 s on 4 vCPUs (Intel Xeon).", "Together these used 60 vCPU-minutes."]}}